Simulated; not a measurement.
{"formula": "Ba2Sn3O8", "space_group": "C2/m", "property": "shifts of the vibrations at Γ with pressure", "method": {"name": "harmonic modes at Γ, from force constants by perturbation theory in r²SCAN, in cells with 2% less and more volume, with the shape and atoms relaxed", "program": "The DFT code, with our own scripts for the modes and their slopes", "known_error": "In our tests on 14 insulators without moments, half of 62 measured slopes, all under 10 cm⁻¹ per GPa, were met within 0.4, and nine in ten within 1.1."}, "notes": ["A Grüneisen parameter is −d ln ν/d ln V, and a slope is that times the frequency over the bulk modulus, both at zero pressure and 0 K.", "In our tests, two codes' Grüneisen parameters differed by up to 0.15 for lines above 170 cm⁻¹, and mostly by up to 0.4 for those from 90 to 150, and none under 90 was compared. For a line near 90 cm⁻¹ that pressure softens fast, they were −5.9 and −4.4.", "Polar modes are taken at their transverse frequencies.", "The cell's angles change too, so the axes' changes needn't add up to the volume's.", "The values leave out spin–orbit coupling.", "The remaining notes are on the crystal's structure and ground state.", "The gap in r²SCAN is typically 20 to 30% too narrow, by our tests."], "structure": {"cell": {"a": 12.628, "b": 6.49, "c": 5.475, "beta": 110.01}, "sites": [["Ba", "4i", 0.2822, 0, 0.832], ["Sn", "2a", 0, 0, 0], ["Sn", "4h", 0, 0.2594, 0.5], ["O", "4i", 0.0914, 0, 0.4031], ["O", "4i", 0.3966, 0, 0.5215], ["O", "8j", 0.0929, 0.2169, 0.8853]], "relaxed_in": "r²SCAN", "starting_structure": "a calculated one, made by putting other elements into a structure from the Materials Project or the Crystallography Open Database and relaxing it with the learned potential PET-OMat"}, "values": {"highest_mode_slope_cm-1_per_GPa": 6.0, "highest_mode_gruneisen_parameter": 1.01, "least_gruneisen_parameter_of_modes_from_50_cm-1": -0.4, "modes": [{"frequency_cm-1": 94, "symmetry": "Bg", "allowed_in": "Raman", "gruneisen_parameter": -0.4, "slope_cm-1_per_GPa": -0.4, "kinetic_energy_and_motion": "Ba 63%, Sn 29%"}, {"frequency_cm-1": 99, "symmetry": "Au", "allowed_in": "infrared", "gruneisen_parameter": 0.8, "slope_cm-1_per_GPa": 0.8, "kinetic_energy_and_motion": "Ba 56%, Sn 38%"}, {"frequency_cm-1": 105, "symmetry": "Ag", "allowed_in": "Raman", "gruneisen_parameter": 2.1, "slope_cm-1_per_GPa": 2.1, "kinetic_energy_and_motion": "Ba 98%"}, {"frequency_cm-1": 110, "symmetry": "Bu", "allowed_in": "infrared", "gruneisen_parameter": 1.9, "slope_cm-1_per_GPa": 2.0, "kinetic_energy_and_motion": "Ba 60%, Sn 31%"}, {"frequency_cm-1": 111, "symmetry": "Ag", "allowed_in": "Raman", "gruneisen_parameter": 2.3, "slope_cm-1_per_GPa": 2.4, "kinetic_energy_and_motion": "Ba 98%"}, {"frequency_cm-1": 132, "symmetry": "Bu", "allowed_in": "infrared", "gruneisen_parameter": 0.3, "slope_cm-1_per_GPa": 0.4, "kinetic_energy_and_motion": "Sn 61%, Ba 21%, O 18%"}, {"frequency_cm-1": 138, "symmetry": "Bg", "allowed_in": "Raman", "gruneisen_parameter": 1.2, "slope_cm-1_per_GPa": 1.6, "kinetic_energy_and_motion": "Sn 73%, Ba 17%"}, {"frequency_cm-1": 143, "symmetry": "Bu", "allowed_in": "infrared", "gruneisen_parameter": 2.5, "slope_cm-1_per_GPa": 3.4, "kinetic_energy_and_motion": "Sn 45%, Ba 41%"}, {"frequency_cm-1": 163, "symmetry": "Bg", "allowed_in": "Raman", "gruneisen_parameter": 1.5, "slope_cm-1_per_GPa": 2.4, "kinetic_energy_and_motion": "O 52%, Sn 35%"}, {"frequency_cm-1": 179, "symmetry": "Au", "allowed_in": "infrared", "gruneisen_parameter": 1.37, "slope_cm-1_per_GPa": 2.4, "kinetic_energy_and_motion": "Sn 81%"}, {"frequency_cm-1": 218, "symmetry": "Bg", "allowed_in": "Raman", "gruneisen_parameter": 0.76, "slope_cm-1_per_GPa": 1.6, "kinetic_energy_and_motion": "O 52%, Sn 42%"}, {"frequency_cm-1": 224, "symmetry": "Ag", "allowed_in": "Raman", "gruneisen_parameter": 0.82, "slope_cm-1_per_GPa": 1.8, "kinetic_energy_and_motion": "O 94%"}, {"frequency_cm-1": 263, "symmetry": "Bu", "allowed_in": "infrared", "gruneisen_parameter": 0.88, "slope_cm-1_per_GPa": 2.2, "kinetic_energy_and_motion": "Sn 59%, O 39%"}, {"frequency_cm-1": 263, "symmetry": "Au", "allowed_in": "infrared", "gruneisen_parameter": 0.91, "slope_cm-1_per_GPa": 2.3, "kinetic_energy_and_motion": "O 97%"}, {"frequency_cm-1": 270, "symmetry": "Ag", "allowed_in": "Raman", "gruneisen_parameter": 1.05, "slope_cm-1_per_GPa": 2.7, "kinetic_energy_and_motion": "Sn 84%"}, {"frequency_cm-1": 294, "symmetry": "Bu", "allowed_in": "infrared", "gruneisen_parameter": 0.51, "slope_cm-1_per_GPa": 1.4, "kinetic_energy_and_motion": "O 77%, Sn 22%"}, {"frequency_cm-1": 313, "symmetry": "Bg", "allowed_in": "Raman", "gruneisen_parameter": 1.2, "slope_cm-1_per_GPa": 3.6, "kinetic_energy_and_motion": "O 92%; stretches Sn–O"}, {"frequency_cm-1": 324, "symmetry": "Bu", "allowed_in": "infrared", "gruneisen_parameter": 0.87, "slope_cm-1_per_GPa": 2.7, "kinetic_energy_and_motion": "O 63%, Sn 34%"}, {"frequency_cm-1": 334, "symmetry": "Ag", "allowed_in": "Raman", "gruneisen_parameter": 0.85, "slope_cm-1_per_GPa": 2.7, "kinetic_energy_and_motion": "O 97%"}, {"frequency_cm-1": 346, "symmetry": "Bu", "allowed_in": "infrared", "gruneisen_parameter": 1.02, "slope_cm-1_per_GPa": 3.4, "kinetic_energy_and_motion": "O 87%; stretches Sn–O"}, {"frequency_cm-1": 349, "symmetry": "Au", "allowed_in": "infrared", "gruneisen_parameter": 1.24, "slope_cm-1_per_GPa": 4.1, "kinetic_energy_and_motion": "O 81%, Sn 19%; stretches Sn–O"}, {"frequency_cm-1": 385, "symmetry": "Ag", "allowed_in": "Raman", "gruneisen_parameter": 0.82, "slope_cm-1_per_GPa": 3.0, "kinetic_energy_and_motion": "O 100%; stretches Sn–O"}, {"frequency_cm-1": 427, "symmetry": "Bg", "allowed_in": "Raman", "gruneisen_parameter": 1.36, "slope_cm-1_per_GPa": 5.6, "kinetic_energy_and_motion": "O 97%; stretches Sn–O"}, {"frequency_cm-1": 445, "symmetry": "Au", "allowed_in": "infrared", "gruneisen_parameter": 1.1, "slope_cm-1_per_GPa": 4.7, "kinetic_energy_and_motion": "O 95%; stretches Sn–O"}, {"frequency_cm-1": 464, "symmetry": "Bu", "allowed_in": "infrared", "gruneisen_parameter": 1.18, "slope_cm-1_per_GPa": 5.3, "kinetic_energy_and_motion": "O 85%; stretches Sn–O"}, {"frequency_cm-1": 465, "symmetry": "Ag", "allowed_in": "Raman", "gruneisen_parameter": 1.17, "slope_cm-1_per_GPa": 5.2, "kinetic_energy_and_motion": "O 97%; stretches Sn–O"}, {"frequency_cm-1": 490, "symmetry": "Bu", "allowed_in": "infrared", "gruneisen_parameter": 1.04, "slope_cm-1_per_GPa": 4.9, "kinetic_energy_and_motion": "O 82%, Sn 18%; stretches Sn–O"}, {"frequency_cm-1": 493, "symmetry": "Bg", "allowed_in": "Raman", "gruneisen_parameter": 1.27, "slope_cm-1_per_GPa": 6.0, "kinetic_energy_and_motion": "O 96%; stretches Sn–O"}, {"frequency_cm-1": 523, "symmetry": "Au", "allowed_in": "infrared", "gruneisen_parameter": 1.26, "slope_cm-1_per_GPa": 6.3, "kinetic_energy_and_motion": "O 95%; stretches Sn–O"}, {"frequency_cm-1": 527, "symmetry": "Bg", "allowed_in": "Raman", "gruneisen_parameter": 0.94, "slope_cm-1_per_GPa": 4.8, "kinetic_energy_and_motion": "O 94%; stretches Sn–O"}, {"frequency_cm-1": 533, "symmetry": "Ag", "allowed_in": "Raman", "gruneisen_parameter": 0.79, "slope_cm-1_per_GPa": 4.1, "kinetic_energy_and_motion": "O 98%; stretches Sn–O"}, {"frequency_cm-1": 544, "symmetry": "Bu", "allowed_in": "infrared", "gruneisen_parameter": 1.13, "slope_cm-1_per_GPa": 5.9, "kinetic_energy_and_motion": "O 94%; stretches Sn–O"}, {"frequency_cm-1": 565, "symmetry": "Au", "allowed_in": "infrared", "gruneisen_parameter": 0.93, "slope_cm-1_per_GPa": 5.0, "kinetic_energy_and_motion": "O 96%; stretches Sn–O"}, {"frequency_cm-1": 595, "symmetry": "Bu", "allowed_in": "infrared", "gruneisen_parameter": 0.98, "slope_cm-1_per_GPa": 5.6, "kinetic_energy_and_motion": "O 97%; stretches Sn–O"}, {"frequency_cm-1": 598, "symmetry": "Ag", "allowed_in": "Raman", "gruneisen_parameter": 0.78, "slope_cm-1_per_GPa": 4.5, "kinetic_energy_and_motion": "O 99%; stretches Sn–O"}, {"frequency_cm-1": 619, "symmetry": "Ag", "allowed_in": "Raman", "gruneisen_parameter": 1.01, "slope_cm-1_per_GPa": 6.0, "kinetic_energy_and_motion": "O 99%; stretches Sn–O"}], "bulk_modulus_GPa": 104, "percent_change_of_axes_for_1_percent_of_volume": {"a": 0.5, "b": 0.3, "c": 0.22}}, "ground_state": {"method": "r²SCAN", "program": "dft", "energy_above_hull_meV_per_atom": 46, "magnetic_order": "none"}, "notes_on_the_results": {"notes": ["A separate calculation of its harmonic spectrum, by frozen waves, found no imaginary mode at its own wavevectors."]}, "run_times": {"this_property": ["r²SCAN relaxation in a fixed cell, 7 runs (13 atoms, 192 k-points): from 8 s (3 steps) to 21 s (5 steps) on 16 vCPUs (AMD EPYC), summing to 1.7 min.", "r²SCAN DFPT Γ-point phonons with their ground state, 3 runs (13 atoms, 48 k-points): 23 to 25 s each on 16 vCPUs (AMD EPYC), summing to 72 s.", "Together these used 47 vCPU-minutes."]}}